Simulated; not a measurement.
{"material": "Nb(110) on BeAl₂O₄(101) (olivine structure)", "family": "metal films on oxides and halides", "design": {"metal": "Nb(110)", "substrate": "BeAl2O4(101)"}, "interface": "Nb(110) on BeAl₂O₄(101) (olivine structure)", "metal_structure": "bcc", "model": "A clean film on a clean face, at 0 K. It is strained to a common cell with at least six of its atoms to a layer, and never to a smaller one or a multiple of that, even where the two lattices match, so it usually meets the face at many different sites. The work of adhesion is the work to part them, or twice the metal's surface energy if that is less. The contact angle follows from it by the Young–Dupré equation.", "method": "r²SCAN+rVV10 with PAW at 450 eV, in the DFT code. The learned potential PET-MAD searched for the face's reconstruction and the film's placing, and DFT relaxed the lowest that it found, with the ceramic's lower half held and the film's outer layers rigid. There is no dipole correction. Each material's crystal and surface energy, and an insulator's band edges, were calculated once beforehand, and aren't among this design's timed runs.", "check_against_measurements": {"summary": "The work of adhesion was compared with published wetting, mostly read at second hand (Harding 1970, Ogino 1973, Li 1992, Gladkikh 2015, and others). Nearly all is of liquid drops, whose works were divided by 0.78, the median ratio of the liquids' measured tensions to the calculated surface energies. On 46 pairs, changes were 0.73 J/m² off, against 0.84 for predicting none, but changes of substrate alone were no better than predicting none, and Fe, Co and Ni on silica came out about 1 J/m² too low. So the least change is supported only for a change of metal. A single contact angle, fitted to all pairs, does better, at 0.60. Pairs that reacted in the laboratory were left out, though some are allowed here, such as Ti on MgO. The angle was not scored, and the height and the barrier are unchecked. Three pairs that were found later, on Y₂O₃ and BaTiO₃, were missed by 0.4 to 0.6 J/m², and leave those figures nearly as they are. Only 16 of the listed crystals were compared, so the rest are unchecked, as are films of Sb, Bi and compounds.", "properties": {"work of adhesion": {"bar": "missed, with an error in a change of 0.73 J/m² where at most 0.45 was allowed, and 73% of signs right where 80% were needed", "least_change_taken_as_resolved": "0.8 J/m²"}}, "failed": {"a work of adhesion's change between two substrates": "an error in a change of 0.68 J/m², against a bar of 0.45 and 0.60 for predicting no change"}}, "work_of_adhesion_J_per_m2": 1.9, "work_to_part_J_per_m2": 1.9, "work_to_part_before_sides_relax_J_per_m2": 3.1, "work_to_part_by_PET_MAD_J_per_m2": 1.46, "given_back_as_sides_relax_J_per_m2": {"film": 0.14, "ceramic": 1.07}, "contact_angle_degrees": 104, "metal_surface_energy_J_per_m2": 2.48, "ceramic_surface_energy_mean_of_both_faces_J_per_m2": 2.5, "first_layer_above_highest_ceramic_atom_angstrom": 1.67, "first_layer_to_nearest_ceramic_atom": {"Nb–Be": {"least_angstrom": 2.41, "mean_angstrom": 3.1, "film_atoms": 15, "film_atoms_near_the_least": 8, "near_means_within_angstrom": 0.35}, "Nb–O": {"least_angstrom": 2.07, "mean_angstrom": 2.57, "film_atoms": 15, "film_atoms_near_the_least": 8, "near_means_within_angstrom": 0.35}, "Nb–Al": {"least_angstrom": 2.81, "mean_angstrom": 3.19, "film_atoms": 15, "film_atoms_near_the_least": 8, "near_means_within_angstrom": 0.35}}, "in_the_top_angstrom_of_a_cell_of_the_bare_face": "2 Be and 4 O", "area_angstrom2": 113.3, "film_principal_strains": [0.0171, -0.0325], "angle_as_laid_between_film_shortest_in_plane_bond_and_face_shortest_repeat_degrees": 28.5, "k_mesh": [5, 2, 1], "electron_barrier_with_HSE06_edges_eV": 4.03, "ceramic_HSE06_gap_on_its_mesh_eV": 8.39, "barrier_range_over_the_middle_atoms_eV": 0.48, "barrier_definition": "The bulk's HSE06 conduction edge, lined up on the electrostatic potential at the slab's middle atoms, less the slab's r²SCAN+rVV10 Fermi level. The range is the span of those atoms' line-ups. That span is between single sites of a thin, relaxed slab, and isn't the mean's error. In 173 test designs the innermost atoms alone moved the mean by at most about 0.25 eV.", "bulk_HSE06_and_r2SCAN_edges_seconds_on_16_CPUs": 66, "crystals": ["BeAl₂O₄ is indexed in Pnma, with a = 9.386 Å, b = 5.464 Å, c = 4.415 Å, as DFT relaxed it. It started from the Crystallography Open Database's entry 9005861, which PET-MAD relaxed first."], "structure_relaxed_by_PET_MAD": {"cell_angstrom": [[0.0, 5.464, 0.0], [-20.745, 0.0, 0.0], [0.0, 0.0, 31.643]], "elements": ["Be", "Be", "O", "O", "O", "O", "Be", "Be", "O", "O", "O", "O", "Al", "Al", "Al", "Al", "O", "O", "O", "O", "O", "O", "O", "O", "Al", "Al", "Al", "Al", "Al", "Al", "Al", "Al", "O", "O", "O", "O", "O", "O", "O", "O", "Al", "Al", "Al", "Al", "O", "O", "O", "O", "Be", "Be", "O", "O", "O", "O", "Be", "Be", "Be", "Be", "O", "O", "O", "O", "Be", "Be", "O", "O", "O", "O", "Al", "Al", "Al", "Al", "O", "O", "O", "O", "O", "O", "O", "O", "Al", "Al", "Al", "Al", "Al", "Al", "Al", "Al", "O", "O", "O", "O", "O", "O", "O", "O", "Al", "Al", "Al", "Al", "O", "O", "O", "O", "Be", "Be", "O", "O", "O", "O", "Be", "Be", "Be", "Be", "O", "O", "O", "O", "Be", "Be", "O", "O", "O", "O", "Al", "Al", "Al", "Al", "O", "O", "O", "O", "O", "O", "O", "O", "Al", "Al", "Al", "Al", "Al", "Al", "Al", "Al", "O", "O", "O", "O", "O", "O", "O", "O", "Al", "Al", "Al", "Al", "O", "O", "O", "O", "Be", "Be", "O", "O", "O", "O", "Be", "Be", "Nb", "Nb", "Nb", "Nb", "Nb", "Nb", "Nb", "Nb", "Nb", "Nb", "Nb", "Nb", "Nb", "Nb", "Nb", "Nb", "Nb", "Nb", "Nb", "Nb", "Nb", "Nb", "Nb", "Nb", "Nb", "Nb", "Nb", "Nb", "Nb", "Nb", "Nb", "Nb", "Nb", "Nb", "Nb", "Nb", "Nb", "Nb", "Nb", "Nb", "Nb", "Nb", "Nb", "Nb", "Nb", "Nb", "Nb", "Nb", "Nb", "Nb", "Nb", "Nb", "Nb", "Nb", "Nb", "Nb", "Nb", "Nb", "Nb", "Nb"], "positions_angstrom": [[-4.685, 1.367, 5.5], [-15.057, 1.367, 5.5], [-4.823, 5.427, 5.797], [-15.195, 5.427, 5.797], [-4.823, 2.772, 5.797], [-15.195, 2.772, 5.797], [-7.535, 1.367, 6.229], [-17.907, 1.367, 6.229], [-9.052, 1.366, 6.188], [-19.424, 1.366, 6.188], [-9.594, 4.098, 6.244], [-19.966, 4.098, 6.244], [-0.918, 4.098, 6.787], [-11.29, 4.098, 6.787], [-5.936, 4.099, 6.508], [-16.309, 4.099, 6.508], [-2.63, 4.099, 6.742], [-13.003, 4.099, 6.742], [-2.621, 1.367, 6.972], [-12.994, 1.367, 6.972], [-7.116, 0.022, 6.949], [-17.489, 0.022, 6.949], [-7.116, 2.711, 6.95], [-17.488, 2.711, 6.95], [-9.011, 5.452, 7.374], [-19.384, 5.452, 7.374], [-9.011, 2.744, 7.374], [-19.384, 2.744, 7.374], [-3.685, 5.45, 7.411], [-14.057, 5.45, 7.411], [-3.685, 2.748, 7.412], [-14.057, 2.748, 7.412], [-0.466, 5.404, 7.964], [-10.838, 5.404, 7.964], [-0.466, 2.792, 7.964], [-10.838, 2.792, 7.964], [-4.872, 4.099, 7.986], [-15.244, 4.099, 7.986], [-4.85, 1.367, 8.235], [-15.222, 1.367, 8.235], [-1.513, 1.366, 8.574], [-11.885, 1.366, 8.574], [-6.643, 1.367, 8.639], [-17.016, 1.367, 8.639], [-8.539, 1.366, 8.664], [-18.912, 1.366, 8.664], [-8.842, 4.098, 8.751], [-19.215, 4.098, 8.751], [-0.083, 4.098, 8.95], [-10.455, 4.098, 8.95], [-2.877, 0.082, 9.176], [-13.25, 0.082, 9.176], [-2.877, 2.651, 9.176], [-13.249, 2.651, 9.176], [-5.576, 4.098, 9.389], [-15.948, 4.098, 9.389], [-3.826, 1.367, 9.554], [-14.198, 1.367, 9.554], [-6.537, 5.368, 9.787], [-16.91, 5.368, 9.787], [-6.537, 2.829, 9.787], [-16.91, 2.829, 9.787], [-9.226, 1.366, 10.092], [-19.598, 1.366, 10.092], [-0.539, 1.366, 10.186], [-10.911, 1.366, 10.186], [-0.815, 4.098, 10.292], [-11.187, 4.098, 10.292], [-2.761, 4.098, 10.375], [-13.133, 4.098, 10.375], [-7.964, 4.098, 10.407], [-18.336, 4.098, 10.407], [-4.586, 4.098, 10.731], [-14.959, 4.098, 10.731], [-4.471, 1.366, 10.99], [-14.843, 1.366, 10.99], [-8.955, 0.085, 11.11], [-19.328, 0.085, 11.11], [-8.955, 2.647, 11.11], [-19.328, 2.647, 11.11], [-0.453, 0.0, 11.482], [-10.825, 0.0, 11.482], [-0.453, 2.732, 11.482], [-10.825, 2.732, 11.482], [-5.639, 0.0, 11.482], [-16.011, 0.0, 11.482], [-5.639, 2.732, 11.482], [-16.011, 2.732, 11.482], [-2.319, 5.371, 11.895], [-12.692, 5.383, 11.89], [-2.317, 2.817, 11.894], [-12.695, 2.823, 11.886], [-6.802, 4.101, 11.952], [-17.173, 4.093, 11.993], [-6.69, 1.372, 12.251], [-17.064, 1.359, 12.263], [-3.309, 1.363, 12.544], [-13.686, 1.371, 12.552], [-8.528, 1.386, 12.548], [-18.898, 1.344, 12.599], [-0.097, 1.358, 12.714], [-10.458, 1.376, 12.704], [-0.366, 4.091, 12.825], [-10.742, 4.104, 12.81], [-2.038, 4.093, 12.887], [-12.413, 4.099, 12.866], [-4.729, 0.097, 13.171], [-15.102, 0.079, 13.177], [-4.723, 2.651, 13.156], [-15.102, 2.622, 13.199], [-7.492, 4.115, 13.335], [-17.848, 4.072, 13.419], [-5.646, 1.385, 13.562], [-16.064, 1.34, 13.599], [-8.43, 5.386, 13.73], [-18.789, 5.355, 13.833], [-8.43, 2.861, 13.748], [-18.79, 2.779, 13.826], [-0.801, 1.354, 14.097], [-11.099, 1.399, 14.108], [-2.447, 1.357, 14.236], [-12.761, 1.394, 14.227], [-2.719, 4.09, 14.33], [-13.054, 4.098, 14.303], [-4.65, 4.095, 14.338], [-14.995, 4.093, 14.35], [-9.808, 4.117, 14.416], [-20.18, 4.076, 14.458], [-6.46, 4.13, 14.648], [-16.814, 4.05, 14.756], [-6.327, 1.428, 14.96], [-16.737, 1.289, 15.026], [-0.487, 0.054, 15.136], [-10.806, 0.105, 15.131], [-0.484, 2.631, 15.14], [-10.811, 2.679, 15.142], [-2.369, -0.015, 15.564], [-12.655, 0.039, 15.486], [-2.388, 2.709, 15.562], [-12.648, 2.75, 15.552], [-7.548, 0.1, 15.345], [-17.94, -0.056, 15.573], [-7.546, 2.739, 15.403], [-17.963, 2.669, 15.543], [-4.231, 5.424, 15.927], [-14.51, 5.398, 15.855], [-4.286, 2.835, 15.896], [-14.506, 2.818, 15.964], [-8.588, 4.16, 15.98], [-19.066, 4.054, 16.022], [-8.61, 1.412, 15.955], [-18.976, 1.317, 16.302], [-5.3, 1.369, 16.548], [-15.56, 1.308, 16.516], [-20.755, 1.336, 16.398], [-10.27, 1.372, 16.457], [-1.935, 1.337, 16.766], [-12.265, 1.407, 16.84], [-2.333, 4.061, 16.852], [-12.514, 4.17, 16.776], [-4.04, 4.13, 16.873], [-14.114, 4.169, 16.895], [-6.663, 0.045, 17.006], [-16.81, -0.178, 17.211], [-6.758, 2.831, 17.213], [-16.878, 2.57, 17.081], [-7.562, 4.226, 17.254], [-16.196, 3.875, 17.392], [-13.909, 7.876, 19.062], [-12.39, 5.196, 18.724], [-11.079, 7.88, 18.996], [-16.582, 7.676, 19.216], [-15.117, 5.088, 19.19], [-19.394, 7.132, 18.859], [-18.016, 4.746, 19.085], [-22.069, 6.73, 18.881], [-20.65, 4.175, 18.87], [-24.82, 6.18, 19.265], [-23.376, 9.225, 18.968], [-27.551, 5.738, 19.068], [-26.196, 8.652, 19.037], [-30.348, 5.279, 19.136], [-29.047, 8.161, 19.04], [-13.09, 9.242, 21.364], [-11.703, 6.626, 21.357], [-10.349, 4.032, 21.383], [-15.873, 8.976, 21.48], [-14.458, 6.405, 21.441], [-18.672, 8.543, 21.402], [-17.301, 6.024, 21.432], [-21.365, 8.166, 21.35], [-20.033, 5.618, 21.33], [-24.094, 7.724, 21.428], [-22.714, 5.208, 21.404], [-26.905, 7.344, 21.436], [-25.516, 4.783, 21.447], [-29.699, 6.911, 21.403], [-28.315, 4.357, 21.427], [-13.781, 7.762, 23.812], [-12.398, 5.213, 23.812], [-11.015, 8.127, 23.812], [-16.547, 7.398, 23.812], [-15.164, 4.848, 23.812], [-19.313, 7.034, 23.812], [-17.93, 4.484, 23.812], [-22.079, 6.67, 23.812], [-20.696, 4.12, 23.812], [-24.845, 6.305, 23.812], [-23.462, 9.22, 23.812], [-27.611, 5.941, 23.812], [-26.228, 8.855, 23.812], [-30.377, 5.577, 23.812], [-28.994, 8.491, 23.812], [-13.09, 9.22, 26.143], [-11.707, 6.67, 26.143], [-10.324, 4.12, 26.143], [-15.856, 8.855, 26.143], [-14.473, 6.305, 26.143], [-18.622, 8.491, 26.143], [-17.239, 5.941, 26.143], [-21.388, 8.127, 26.143], [-20.005, 5.577, 26.143], [-24.154, 7.762, 26.143], [-22.771, 5.213, 26.143], [-26.92, 7.398, 26.143], [-25.537, 4.848, 26.143], [-29.686, 7.034, 26.143], [-28.303, 4.484, 26.143]]}, "structure_relaxed_by_DFT": {"cell_angstrom": [[0.0, 5.464, 0.0], [-20.745, 0.0, 0.0], [0.0, 0.0, 31.643]], "elements": ["Be", "Be", "O", "O", "O", "O", "Be", "Be", "O", "O", "O", "O", "Al", "Al", "Al", "Al", "O", "O", "O", "O", "O", "O", "O", "O", "Al", "Al", "Al", "Al", "Al", "Al", "Al", "Al", "O", "O", "O", "O", "O", "O", "O", "O", "Al", "Al", "Al", "Al", "O", "O", "O", "O", "Be", "Be", "O", "O", "O", "O", "Be", "Be", "Be", "Be", "O", "O", "O", "O", "Be", "Be", "O", "O", "O", "O", "Al", "Al", "Al", "Al", "O", "O", "O", "O", "O", "O", "O", "O", "Al", "Al", "Al", "Al", "Al", "Al", "Al", "Al", "O", "O", "O", "O", "O", "O", "O", "O", "Al", "Al", "Al", "Al", "O", "O", "O", "O", "Be", "Be", "O", "O", "O", "O", "Be", "Be", "Be", "Be", "O", "O", "O", "O", "Be", "Be", "O", "O", "O", "O", "Al", "Al", "Al", "Al", "O", "O", "O", "O", "O", "O", "O", "O", "Al", "Al", "Al", "Al", "Al", "Al", "Al", "Al", "O", "O", "O", "O", "O", "O", "O", "O", "Al", "Al", "Al", "Al", "O", "O", "O", "O", "Be", "Be", "O", "O", "O", "O", "Be", "Be", "Nb", "Nb", "Nb", "Nb", "Nb", "Nb", "Nb", "Nb", "Nb", "Nb", "Nb", "Nb", "Nb", "Nb", "Nb", "Nb", "Nb", "Nb", "Nb", "Nb", "Nb", "Nb", "Nb", "Nb", "Nb", "Nb", "Nb", "Nb", "Nb", "Nb", "Nb", "Nb", "Nb", "Nb", "Nb", "Nb", "Nb", "Nb", "Nb", "Nb", "Nb", "Nb", "Nb", "Nb", "Nb", "Nb", "Nb", "Nb", "Nb", "Nb", "Nb", "Nb", "Nb", "Nb", "Nb", "Nb", "Nb", "Nb", "Nb", "Nb"], "positions_angstrom": [[-4.685, 1.367, 5.5], [-15.057, 1.367, 5.5], [-4.823, 5.427, 5.797], [-15.195, 5.427, 5.797], [-4.823, 2.772, 5.797], [-15.195, 2.772, 5.797], [-7.535, 1.367, 6.229], [-17.907, 1.367, 6.229], [-9.052, 1.366, 6.188], [-19.424, 1.366, 6.188], [-9.594, 4.098, 6.244], [-19.966, 4.098, 6.244], [-0.918, 4.098, 6.787], [-11.29, 4.098, 6.787], [-5.936, 4.099, 6.508], [-16.309, 4.099, 6.508], [-2.63, 4.099, 6.742], [-13.003, 4.099, 6.742], [-2.621, 1.367, 6.972], [-12.994, 1.367, 6.972], [-7.116, 0.022, 6.949], [-17.489, 0.022, 6.949], [-7.116, 2.711, 6.95], [-17.488, 2.711, 6.95], [-9.011, 5.452, 7.374], [-19.384, 5.452, 7.374], [-9.011, 2.744, 7.374], [-19.384, 2.744, 7.374], [-3.685, 5.45, 7.411], [-14.057, 5.45, 7.411], [-3.685, 2.748, 7.412], [-14.057, 2.748, 7.412], [-0.466, 5.404, 7.964], [-10.838, 5.404, 7.964], [-0.466, 2.792, 7.964], [-10.838, 2.792, 7.964], [-4.872, 4.099, 7.986], [-15.244, 4.099, 7.986], [-4.85, 1.367, 8.235], [-15.222, 1.367, 8.235], [-1.513, 1.366, 8.574], [-11.885, 1.366, 8.574], [-6.643, 1.367, 8.639], [-17.016, 1.367, 8.639], [-8.539, 1.366, 8.664], [-18.912, 1.366, 8.664], [-8.842, 4.098, 8.751], [-19.215, 4.098, 8.751], [-0.083, 4.098, 8.95], [-10.455, 4.098, 8.95], [-2.877, 0.082, 9.176], [-13.25, 0.082, 9.176], [-2.877, 2.651, 9.176], [-13.249, 2.651, 9.176], [-5.576, 4.098, 9.389], [-15.948, 4.098, 9.389], [-3.826, 1.367, 9.554], [-14.198, 1.367, 9.554], [-6.537, 5.368, 9.787], [-16.91, 5.368, 9.787], [-6.537, 2.829, 9.787], [-16.91, 2.829, 9.787], [-9.226, 1.366, 10.092], [-19.598, 1.366, 10.092], [-0.539, 1.366, 10.186], [-10.911, 1.366, 10.186], [-0.815, 4.098, 10.292], [-11.187, 4.098, 10.292], [-2.761, 4.098, 10.375], [-13.133, 4.098, 10.375], [-7.964, 4.098, 10.407], [-18.336, 4.098, 10.407], [-4.586, 4.098, 10.731], [-14.959, 4.098, 10.731], [-4.471, 1.366, 10.99], [-14.843, 1.366, 10.99], [-8.955, 0.085, 11.11], [-19.328, 0.085, 11.11], [-8.955, 2.647, 11.11], [-19.328, 2.647, 11.11], [-0.453, 0.0, 11.482], [-10.825, 0.0, 11.482], [-0.453, 2.732, 11.482], [-10.825, 2.732, 11.482], [-5.639, 0.0, 11.482], [-16.011, 0.0, 11.482], [-5.639, 2.732, 11.482], [-16.011, 2.732, 11.482], [-2.32, 5.371, 11.879], [-12.694, 5.384, 11.871], [-2.317, 2.813, 11.877], [-12.697, 2.822, 11.868], [-6.803, 4.101, 11.943], [-17.176, 4.093, 11.981], [-6.689, 1.376, 12.24], [-17.066, 1.358, 12.247], [-3.308, 1.362, 12.549], [-13.685, 1.371, 12.551], [-8.523, 1.394, 12.554], [-18.9, 1.342, 12.606], [-0.098, 1.358, 12.71], [-10.463, 1.377, 12.695], [-0.368, 4.09, 12.814], [-10.747, 4.105, 12.795], [-2.042, 4.09, 12.88], [-12.418, 4.101, 12.854], [-4.73, 0.1, 13.161], [-15.1, 0.078, 13.162], [-4.722, 2.659, 13.145], [-15.104, 2.626, 13.181], [-7.494, 4.116, 13.329], [-17.855, 4.074, 13.409], [-5.643, 1.394, 13.566], [-16.062, 1.34, 13.586], [-8.428, 5.396, 13.701], [-18.793, 5.353, 13.812], [-8.431, 2.866, 13.73], [-18.792, 2.78, 13.804], [-0.794, 1.352, 14.108], [-11.099, 1.401, 14.106], [-2.446, 1.351, 14.222], [-12.769, 1.394, 14.203], [-2.714, 4.084, 14.314], [-13.057, 4.104, 14.284], [-4.652, 4.101, 14.345], [-14.998, 4.093, 14.344], [-9.816, 4.124, 14.408], [-20.193, 4.077, 14.466], [-6.467, 4.139, 14.642], [-16.815, 4.051, 14.741], [-6.328, 1.447, 14.968], [-16.733, 1.287, 15.004], [-0.49, 0.054, 15.131], [-10.821, 0.107, 15.108], [-0.493, 2.631, 15.134], [-10.824, 2.688, 15.12], [-2.361, -0.023, 15.554], [-12.661, 0.043, 15.474], [-2.389, 2.698, 15.554], [-12.648, 2.754, 15.531], [-7.56, 0.117, 15.324], [-17.954, -0.054, 15.559], [-7.558, 2.758, 15.415], [-17.973, 2.665, 15.521], [-4.241, 5.399, 15.875], [-14.527, 5.381, 15.833], [-4.292, 2.828, 15.859], [-14.514, 2.816, 15.915], [-8.628, 4.183, 15.918], [-19.064, 4.047, 16.0], [-8.628, 1.426, 15.918], [-18.975, 1.314, 16.238], [-5.28, 1.34, 16.529], [-15.558, 1.312, 16.461], [-20.745, 1.344, 16.42], [-10.278, 1.378, 16.453], [-1.96, 1.325, 16.763], [-12.275, 1.404, 16.803], [-2.34, 4.055, 16.843], [-12.527, 4.176, 16.775], [-4.046, 4.116, 16.846], [-14.125, 4.149, 16.869], [-6.71, 0.049, 16.994], [-16.844, -0.169, 17.21], [-6.866, 2.898, 17.261], [-16.879, 2.582, 17.05], [-7.73, 4.284, 17.246], [-16.179, 3.892, 17.334], [-13.882, 7.882, 19.016], [-12.399, 5.215, 18.718], [-11.071, 7.954, 18.997], [-16.574, 7.597, 19.129], [-15.123, 5.081, 19.148], [-19.42, 7.054, 18.919], [-18.055, 4.614, 19.01], [-22.065, 6.715, 18.898], [-20.68, 4.13, 18.85], [-24.858, 6.184, 19.185], [-23.402, 9.162, 18.946], [-27.569, 5.763, 19.047], [-26.222, 8.677, 18.991], [-30.383, 5.3, 19.119], [-29.068, 8.185, 19.048], [-13.103, 9.243, 21.296], [-11.724, 6.627, 21.302], [-10.359, 4.026, 21.359], [-15.88, 8.945, 21.39], [-14.47, 6.397, 21.392], [-18.681, 8.492, 21.342], [-17.309, 5.96, 21.357], [-21.394, 8.146, 21.327], [-20.049, 5.578, 21.302], [-24.11, 7.719, 21.388], [-22.732, 5.203, 21.338], [-26.912, 7.336, 21.359], [-25.515, 4.765, 21.371], [-29.745, 6.901, 21.36], [-28.322, 4.359, 21.372], [-13.796, 7.748, 23.693], [-12.413, 5.198, 23.693], [-11.03, 8.113, 23.693], [-16.562, 7.384, 23.693], [-15.179, 4.834, 23.693], [-19.328, 7.02, 23.693], [-17.945, 4.47, 23.693], [-22.094, 6.656, 23.693], [-20.711, 4.106, 23.693], [-24.86, 6.291, 23.693], [-23.477, 9.205, 23.693], [-27.626, 5.927, 23.693], [-26.243, 8.841, 23.693], [-30.392, 5.563, 23.693], [-29.009, 8.477, 23.693], [-13.105, 9.205, 26.024], [-11.722, 6.656, 26.024], [-10.339, 4.106, 26.024], [-15.871, 8.841, 26.024], [-14.488, 6.291, 26.024], [-18.637, 8.477, 26.024], [-17.254, 5.927, 26.024], [-21.403, 8.113, 26.024], [-20.02, 5.563, 26.024], [-24.169, 7.748, 26.024], [-22.786, 5.198, 26.024], [-26.935, 7.384, 26.024], [-25.552, 4.834, 26.024], [-29.701, 7.02, 26.024], [-28.318, 4.47, 26.024]]}, "run_times": ["search of a film's placings with PET-MAD (228 atoms): 359 s on 16 vCPUs (AMD EPYC).", "r²SCAN+rVV10 relaxation of a slab, 5 runs (60 to 228 atoms): 68 to 1,834 s each on 16 vCPUs (AMD EPYC).", "r²SCAN+rVV10 levels of a slab (228 atoms): 407 s on 16 vCPUs (Intel Xeon)."]}